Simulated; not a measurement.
{"material": "amorphous Mg₀.₉Ta₀.₁O₀.₇N₀.₃ on InGaAs₂", "family": "amorphous insulators on silicon, germanium and other cubic channels", "design": {"channel": "InGaAs2", "host": "Mg", "guest": "Ta", "share": 0.1, "nitrogen": 0.3}, "what": "one periodic stack of amorphous Mg₀.₉Ta₀.₁O₀.₇N₀.₃ and InGaAs₂(001), with two interfaces", "formula": "Ga24In24Mg82Ta9As40N31O70", "method": "A stack is periodic, with two abrupt interfaces on InGaAs₂(001), and has no native oxide, interlayer, hydrogen or fixed charge. Both of the channel's faces end in Ga and In. The insulator has just enough extra anions to take the electrons of the faces' cut bonds. The channel is an unstrained, ordered cell of eight atoms, and not a random alloy. The insulator was melted and quenched between the faces by the learned potential PET-MAD, with every mass set to 25 u, under restraints that keep the channel whole, its back bonds free of anions, the anions apart and the film unpolarised. Then r²SCAN relaxed it for up to about eight steps at one k-point, with the channel's inner planes held, and lined up the two sides by the potentials at their atoms. The insulator's edges are medians over 6 cells of the glass alone, which PET-MAD quenched and r²SCAN relaxed. They are from PBE0 with 1/ε∞ of exact exchange, in one snapshot of PET-MAD's zero-point and 300 K vibrations. The channel's edges are HSE06's at r²SCAN's lattice, with the valence edge raised as spin–orbit coupling raises r²SCAN's. The code is our DFT code, but for the channel's lattice and spin–orbit shift and the glass's ε∞, which are VASP's.", "check_against_measurements": {"summary": "This method failed its check, against internal photoemission from one group on 12 channels and photoemission from seven groups on silicon. Between channels, a change in the insulator's conduction edge over the channel's valence edge was 0.68 eV off (root mean square), where 0.5 was allowed and predicting no change gives 0.70. A change of insulator was 0.69 eV off for electrons, against 0.64, and 0.87 for holes, against 0.92. Without silica, both were about twice as far off as predicting no change. Against internal photoemission, the conduction edges of insulators other than silica lay 0.5 eV too low on silicon, on average, and 0.5 eV too high on germanium. Barriers for holes were 0.7 eV too high on average, and Al₂O₃'s and HfO₂'s on silicon 0.9 to 2.3 eV too high. Nine of the alloy channels weren't compared, SiGe among them. The channel's gap, which the barrier for electrons subtracts, is unchecked, as are the density, the permittivity and the bonds.", "properties": {}}, "caveats": ["The potential feels no long-range field, and it sets where the ions near the interface end up, and so the interface's dipole. Melting eight pairs again in r²SCAN moved their mean barriers by up to 0.7 eV, and the standard errors leave that out.", "A stack has a gap if r²SCAN gives it over 0.3 eV at its one k-point. The others are averaged in, and the mean is unsound if they are the majority.", "By our own rule, a cell is partly crystallised if its cations' strongest Bragg peak is over half a perfect crystal's. Glassy ones have 0.15 to 0.4 of it, and some lie between.", "The hybrid's gaps of these glasses can miss those of real films by about 2 eV either way. Silica's is 9.9 eV against a measured 8.9 (Afanas'ev and Stesmans, 2000)."], "this_stack": {"electron_barrier_ev": 2.221, "hole_barrier_ev": 1.396, "r2scan_gap_at_one_k_point_ev": 0.012}, "mean_of_all_stacks": {"electron_barrier_ev": 1.885, "hole_barrier_ev": 1.733, "percent_with_a_gap": 90.0}, "partly_crystallised": false, "strongest_bragg_peak_of_the_cations": 0.244, "mean_atom_of_the_channel_faces": {"bonds_to_insulator_anions": 1.625, "bonds_to_insulator_cations": 0.625, "bonds_along_the_face": 0.125, "share_with_under_four_bonds": 0.25}, "largest_force_left_ev_angstrom": 0.324, "quench_ps": 14.4, "structure_from_learned_potential": {"lattice_angstrom": [[11.782, 0.0, 0.0], [0.0, 11.782, 0.0], [0.0, 0.0, 34.744]], "sites_fractional": [["Ga", 0.0033, 0.009, 0.4224], ["In", 0.206, 0.2427, 0.4281], ["Ga", 0.992, 0.5057, 0.4228], ["In", 0.2073, 0.6977, 0.4285], ["Ga", 0.4837, 0.9734, 0.4192], ["In", 0.7942, 0.2856, 0.433], ["Ga", 0.5147, 0.5289, 0.4225], ["In", 0.693, 0.672, 0.4305], ["As", 0.1069, 0.3756, 0.379], ["As", 0.3721, 0.1248, 0.3858], ["As", 0.1117, 0.8637, 0.385], ["As", 0.377, 0.632, 0.382], ["As", 0.6156, 0.3683, 0.3881], ["As", 0.884, 0.1373, 0.3821], ["As", 0.6207, 0.8583, 0.3848], ["As", 0.8706, 0.6291, 0.3822], ["Ga", 0.9979, 0.2495, 0.3376], ["In", 0.2455, 0.994, 0.3414], ["Ga", 0.9939, 0.7485, 0.3406], ["In", 0.2499, 0.4982, 0.3394], ["Ga", 0.4998, 0.2463, 0.3426], ["In", 0.7492, 0.0009, 0.3418], ["Ga", 0.4972, 0.752, 0.3392], ["In", 0.7444, 0.493, 0.3409], ["As", 0.1151, 0.125, 0.2967], ["As", 0.385, 0.375, 0.2967], ["As", 0.1151, 0.625, 0.2967], ["As", 0.385, 0.875, 0.2967], ["As", 0.6151, 0.125, 0.2967], ["As", 0.885, 0.375, 0.2967], ["As", 0.6151, 0.625, 0.2967], ["As", 0.885, 0.875, 0.2967], ["Ga", 0.0, 0.0, 0.2543], ["In", 0.25, 0.25, 0.2543], ["Ga", 0.0, 0.5, 0.2543], ["In", 0.25, 0.75, 0.2543], ["Ga", 0.5, 0.0, 0.2543], ["In", 0.75, 0.25, 0.2543], ["Ga", 0.5, 0.5, 0.2543], ["In", 0.75, 0.75, 0.2543], ["As", 0.1151, 0.375, 0.2119], ["As", 0.385, 0.125, 0.2119], ["As", 0.1151, 0.875, 0.2119], ["As", 0.385, 0.625, 0.2119], ["As", 0.6151, 0.375, 0.2119], ["As", 0.885, 0.125, 0.2119], ["As", 0.6151, 0.875, 0.2119], ["As", 0.885, 0.625, 0.2119], ["Ga", 0.0, 0.25, 0.1695], ["In", 0.25, 0.0, 0.1695], ["Ga", 0.0, 0.75, 0.1695], ["In", 0.25, 0.5, 0.1695], ["Ga", 0.5, 0.25, 0.1695], ["In", 0.75, 0.0, 0.1695], ["Ga", 0.5, 0.75, 0.1695], ["In", 0.75, 0.5, 0.1695], ["As", 0.1151, 0.125, 0.1272], ["As", 0.385, 0.375, 0.1272], ["As", 0.1151, 0.625, 0.1272], ["As", 0.385, 0.875, 0.1272], ["As", 0.6151, 0.125, 0.1272], ["As", 0.885, 0.375, 0.1272], ["As", 0.6151, 0.625, 0.1272], ["As", 0.885, 0.875, 0.1272], ["Ga", 0.0049, 0.9949, 0.0839], ["In", 0.2492, 0.2524, 0.0852], ["Ga", 0.9985, 0.5031, 0.0853], ["In", 0.2515, 0.751, 0.0825], ["Ga", 0.5009, 0.9986, 0.0851], ["In", 0.7573, 0.2445, 0.0851], ["Ga", 0.4973, 0.5037, 0.0875], ["In", 0.7486, 0.7534, 0.0858], ["As", 0.1214, 0.3868, 0.0407], ["As", 0.3897, 0.1281, 0.0443], ["As", 0.1267, 0.8838, 0.0389], ["As", 0.3949, 0.6259, 0.042], ["As", 0.6287, 0.3902, 0.0502], ["As", 0.8885, 0.119, 0.0405], ["As", 0.6116, 0.8719, 0.0411], ["As", 0.8946, 0.6364, 0.0458], ["Ga", 0.0454, 0.2205, 0.0084], ["In", 0.243, 0.0378, 0.9967], ["Ga", 0.0003, 0.7585, 0.9989], ["In", 0.2905, 0.4786, 0.9993], ["Ga", 0.5024, 0.2772, 0.0128], ["In", 0.7739, 0.9599, 0.0008], ["Ga", 0.5481, 0.7086, 0.9969], ["In", 0.7174, 0.5582, 0.0104], ["Mg", 0.3064, 0.5445, 0.7189], ["Mg", 0.6127, 0.8446, 0.4974], ["Mg", 0.2019, 0.2322, 0.92], ["Mg", 0.3845, 0.63, 0.499], ["N", 0.6606, 0.975, 0.61], ["Mg", 0.8612, 0.8383, 0.491], ["N", 0.3624, 0.8649, 0.5765], ["Mg", 0.78, 0.3749, 0.9328], ["Mg", 0.4627, 0.9366, 0.8308], ["Mg", 0.0007, 0.9401, 0.8572], ["N", 0.458, 0.92, 0.6682], ["Ta", 0.7199, 0.2914, 0.7946], ["Mg", 0.4261, 0.4653, 0.5608], ["O", 0.9024, 0.8642, 0.9789], ["Mg", 0.849, 0.3388, 0.5092], ["O", 0.3481, 0.3901, 0.8278], ["Mg", 0.0923, 0.9002, 0.7049], ["N", 0.7571, 0.2114, 0.489], ["O", 0.8974, 0.9612, 0.4568], ["Mg", 0.6774, 0.0618, 0.5572], ["Mg", 0.4437, 0.1048, 0.7657], ["N", 0.896, 0.5113, 0.7287], ["Mg", 0.6433, 0.4144, 0.5653], ["O", 0.8469, 0.4564, 0.8888], ["Mg", 0.0781, 0.4161, 0.4954], ["O", 0.41, 0.6698, 0.6373], ["O", 0.9927, 0.7845, 0.7332], ["N", 0.3872, 0.7027, 0.7199], ["O", 0.5956, 0.0569, 0.7459], ["Mg", 0.3995, 0.06, 0.9056], ["O", 0.7849, 0.6869, 0.5777], ["N", 0.668, 0.6378, 0.8576], ["Mg", 0.4855, 0.2355, 0.58], ["O", 0.1506, 0.5473, 0.6971], ["O", 0.2736, 0.3236, 0.6689], ["Mg", 0.0643, 0.0878, 0.632], ["O", 0.9295, 0.6666, 0.816], ["Mg", 0.5213, 0.6086, 0.6763], ["N", 0.1027, 0.0338, 0.745], ["O", 0.212, 0.2159, 0.8151], ["O", 0.7597, 0.296, 0.6765], ["N", 0.5725, 0.8321, 0.8021], ["N", 0.4072, 0.3595, 0.9783], ["O", 0.5117, 0.3528, 0.5316], ["O", 0.9975, 0.8114, 0.5215], ["O", 0.5467, 0.1641, 0.9032], ["Mg", 0.6037, 0.3956, 0.6811], ["Mg", 0.1835, 0.9614, 0.789], ["O", 0.0901, 0.8581, 0.8204], ["O", 0.3235, 0.8843, 0.8051], ["O", 0.7373, 0.0666, 0.6815], ["N", 0.1974, 0.8093, 0.6657], ["Mg", 0.9719, 0.1558, 0.925], ["O", 0.8391, 0.2034, 0.7467], ["Mg", 0.2763, 0.2501, 0.6186], ["O", 0.3553, 0.2793, 0.9039], ["Mg", 0.5964, 0.245, 0.5004], ["O", 0.8401, 0.941, 0.7721], ["N", 0.8963, 0.1551, 0.6136], ["O", 0.3287, 0.411, 0.7546], ["Mg", 0.8096, 0.2981, 0.6193], ["Ta", 0.605, 0.676, 0.8087], ["O", 0.2624, 0.7437, 0.4868], ["Ta", 0.6597, 0.181, 0.7158], ["O", 0.1096, 0.0996, 0.4462], ["Mg", 0.3368, 0.4583, 0.6404], ["O", 0.0052, 0.9969, 0.9095], ["Mg", 0.8691, 0.8844, 0.9219], ["O", 0.1225, 0.9571, 0.5982], ["O", 0.4501, 0.1125, 0.8238], ["N", 0.2129, 0.3016, 0.4855], ["Ta", 0.423, 0.084, 0.4982], ["N", 0.7487, 0.706, 0.4876], ["Mg", 0.8537, 0.5524, 0.783], ["Mg", 0.8687, 0.8881, 0.7123], ["N", 0.6836, 0.5572, 0.6732], ["Mg", 0.7462, 0.6534, 0.716], ["Mg", 0.3776, 0.8035, 0.9138], ["Ta", 0.1629, 0.6536, 0.9212], ["O", 0.7141, 0.8238, 0.7098], ["Mg", 0.7504, 0.8507, 0.5768], ["Mg", 0.6821, 0.6246, 0.9215], ["O", 0.2771, 0.0475, 0.5195], ["Mg", 0.8264, 0.4535, 0.6798], ["O", 0.0974, 0.4434, 0.8197], ["Mg", 0.582, 0.1829, 0.8488], ["Ta", 0.3589, 0.7874, 0.6736], ["O", 0.2857, 0.5708, 0.9476], ["O", 0.847, 0.3906, 0.8008], ["O", 0.4311, 0.5029, 0.4668], ["O", 0.3194, 0.5847, 0.5497], ["O", 0.985, 0.3438, 0.5403], ["O", 0.1045, 0.7105, 0.5956], ["Mg", 0.3665, 0.7364, 0.777], ["Mg", 0.0056, 0.2046, 0.5694], ["O", 0.4445, 0.4651, 0.6864], ["Mg", 0.0837, 0.6099, 0.8264], ["Mg", 0.684, 0.1329, 0.9363], ["Mg", 0.6333, 0.9206, 0.6709], ["Mg", 0.9004, 0.1497, 0.6792], ["O", 0.7849, 0.522, 0.9578], ["N", 0.4781, 0.9471, 0.4725], ["Mg", 0.3902, 0.311, 0.7074], ["Mg", 0.2604, 0.0411, 0.5785], ["N", 0.1974, 0.8026, 0.9026], ["Mg", 0.8134, 0.0111, 0.8243], ["Mg", 0.9549, 0.7221, 0.5677], ["Mg", 0.6692, 0.9056, 0.7588], ["Mg", 0.3416, 0.2282, 0.8489], ["O", 0.7191, 0.144, 0.8203], ["O", 0.9746, 0.0783, 0.8253], ["Mg", 0.823, 0.7234, 0.8578], ["Mg", 0.9373, 0.3535, 0.7498], ["O", 0.6528, 0.2675, 0.5957], ["Mg", 0.9145, 0.5899, 0.9269], ["O", 0.4582, 0.2145, 0.4688], ["Mg", 0.8584, 0.0739, 0.4951], ["O", 0.8199, 0.7221, 0.9143], ["Mg", 0.6531, 0.1445, 0.6358], ["O", 0.504, 0.7378, 0.5213], ["Mg", 0.4438, 0.5765, 0.922], ["O", 0.7175, 0.9697, 0.9416], ["Mg", 0.4753, 0.9601, 0.6067], ["Mg", 0.0128, 0.9476, 0.5557], ["O", 0.3633, 0.6561, 0.8814], ["Mg", 0.1705, 0.9706, 0.9168], ["O", 0.3179, 0.9754, 0.9475], ["Mg", 0.4097, 0.089, 0.6738], ["Mg", 0.0115, 0.8348, 0.6355], ["O", 0.9982, 0.0896, 0.5271], ["N", 0.5419, 0.2132, 0.6804], ["O", 0.8439, 0.8894, 0.8603], ["Mg", 0.6063, 0.8655, 0.9176], ["Mg", 0.1018, 0.6952, 0.5027], ["O", 0.5937, 0.2324, 0.9706], ["O", 0.1752, 0.4895, 0.6221], ["Mg", 0.996, 0.4106, 0.8678], ["Mg", 0.2189, 0.8261, 0.6034], ["Mg", 0.3477, 0.5577, 0.8376], ["N", 0.1041, 0.2988, 0.7533], ["Mg", 0.8418, 0.9972, 0.6273], ["O", 0.2379, 0.654, 0.8103], ["Mg", 0.3592, 0.85, 0.5182], ["Mg", 0.9216, 0.4712, 0.569], ["Mg", 0.2323, 0.7913, 0.8431], ["O", 0.4706, 0.587, 0.799], ["O", 0.0587, 0.2685, 0.8913], ["N", 0.3293, 0.1491, 0.7246], ["Mg", 0.6858, 0.4639, 0.8644], ["N", 0.0696, 0.2089, 0.6775], ["O", 0.0197, 0.5762, 0.5382], ["N", 0.9045, 0.4212, 0.4595], ["O", 0.9509, 0.6777, 0.6559], ["N", 0.0517, 0.6642, 0.9596], ["Ta", 0.4934, 0.3148, 0.9324], ["O", 0.8232, 0.2177, 0.9353], ["O", 0.2356, 0.0972, 0.8834], ["O", 0.3884, 0.1147, 0.6142], ["Ta", 0.2062, 0.36, 0.7908], ["Mg", 0.125, 0.3915, 0.67], ["N", 0.534, 0.7226, 0.9433], ["Mg", 0.4824, 0.4112, 0.7904], ["O", 0.4752, 0.9194, 0.8875], ["O", 0.7427, 0.9363, 0.5247], ["Mg", 0.9479, 0.0826, 0.768], ["Mg", 0.0057, 0.63, 0.7105], ["Mg", 0.8004, 0.6168, 0.6299], ["N", 0.6146, 0.3126, 0.7508], ["O", 0.0694, 0.5703, 0.8849], ["Mg", 0.6714, 0.6299, 0.5382], ["N", 0.089, 0.5873, 0.4564], ["O", 0.1583, 0.177, 0.5908], ["O", 0.905, 0.8764, 0.5928], ["Mg", 0.4397, 0.6977, 0.5773], ["N", 0.9615, 0.9685, 0.6712], ["Mg", 0.1397, 0.1394, 0.5006], ["Mg", 0.0979, 0.16, 0.8504], ["O", 0.5585, 0.5587, 0.5725], ["O", 0.7755, 0.4739, 0.535], ["Mg", 0.8632, 0.5674, 0.4934], ["Mg", 0.1221, 0.633, 0.6472], ["Mg", 0.3798, 0.3556, 0.486], ["Ta", 0.1615, 0.172, 0.7218], ["N", 0.5749, 0.4463, 0.9157], ["O", 0.3889, 0.359, 0.5995], ["N", 0.6122, 0.3492, 0.8297], ["Mg", 0.9592, 0.8106, 0.7867], ["N", 0.1236, 0.1576, 0.9683], ["O", 0.7145, 0.638, 0.7716], ["Mg", 0.1684, 0.5685, 0.5732], ["O", 0.8614, 0.4556, 0.6209], ["N", 0.5228, 0.1088, 0.5386]]}, "structure_after_r2scan": {"lattice_angstrom": [[11.782, 0.0, 0.0], [0.0, 11.782, 0.0], [0.0, 0.0, 34.744]], "sites_fractional": [["Ga", 0.0025, 0.0059, 0.42], ["In", 0.204, 0.2397, 0.4268], ["Ga", 0.9921, 0.5015, 0.4214], ["In", 0.205, 0.6963, 0.4264], ["Ga", 0.4811, 0.9757, 0.4169], ["In", 0.7938, 0.2838, 0.4309], ["Ga", 0.5086, 0.5223, 0.4191], ["In", 0.6984, 0.6729, 0.4248], ["As", 0.1063, 0.3741, 0.3779], ["As", 0.3708, 0.1268, 0.3843], ["As", 0.111, 0.8614, 0.3835], ["As", 0.3772, 0.636, 0.3804], ["As", 0.6158, 0.3653, 0.3867], ["As", 0.8842, 0.1371, 0.3807], ["As", 0.6185, 0.8594, 0.3833], ["As", 0.8748, 0.6255, 0.3798], ["Ga", 0.9979, 0.2491, 0.3369], ["In", 0.2447, 0.993, 0.341], ["Ga", 0.9947, 0.7486, 0.3391], ["In", 0.2498, 0.4974, 0.3394], ["Ga", 0.4975, 0.2454, 0.3413], ["In", 0.7499, 0.0012, 0.3416], ["Ga", 0.4981, 0.7519, 0.3379], ["In", 0.7436, 0.4916, 0.34], ["As", 0.1151, 0.125, 0.2967], ["As", 0.385, 0.375, 0.2967], ["As", 0.1151, 0.625, 0.2967], ["As", 0.385, 0.875, 0.2967], ["As", 0.6151, 0.125, 0.2967], ["As", 0.885, 0.375, 0.2967], ["As", 0.6151, 0.625, 0.2967], ["As", 0.885, 0.875, 0.2967], ["Ga", 0.0, 0.0, 0.2543], ["In", 0.25, 0.25, 0.2543], ["Ga", 0.0, 0.5, 0.2543], ["In", 0.25, 0.75, 0.2543], ["Ga", 0.5, 0.0, 0.2543], ["In", 0.75, 0.25, 0.2543], ["Ga", 0.5, 0.5, 0.2543], ["In", 0.75, 0.75, 0.2543], ["As", 0.1151, 0.375, 0.2119], ["As", 0.385, 0.125, 0.2119], ["As", 0.1151, 0.875, 0.2119], ["As", 0.385, 0.625, 0.2119], ["As", 0.6151, 0.375, 0.2119], ["As", 0.885, 0.125, 0.2119], ["As", 0.6151, 0.875, 0.2119], ["As", 0.885, 0.625, 0.2119], ["Ga", 0.0, 0.25, 0.1695], ["In", 0.25, 0.0, 0.1695], ["Ga", 0.0, 0.75, 0.1695], ["In", 0.25, 0.5, 0.1695], ["Ga", 0.5, 0.25, 0.1695], ["In", 0.75, 0.0, 0.1695], ["Ga", 0.5, 0.75, 0.1695], ["In", 0.75, 0.5, 0.1695], ["As", 0.1151, 0.125, 0.1272], ["As", 0.385, 0.375, 0.1272], ["As", 0.1151, 0.625, 0.1272], ["As", 0.385, 0.875, 0.1272], ["As", 0.6151, 0.125, 0.1272], ["As", 0.885, 0.375, 0.1272], ["As", 0.6151, 0.625, 0.1272], ["As", 0.885, 0.875, 0.1272], ["Ga", 0.0041, 0.9948, 0.0833], ["In", 0.2493, 0.2509, 0.0851], ["Ga", 0.0016, 0.5008, 0.0862], ["In", 0.2505, 0.7528, 0.0823], ["Ga", 0.4981, 0.999, 0.0849], ["In", 0.7577, 0.2423, 0.0854], ["Ga", 0.4983, 0.5057, 0.087], ["In", 0.7478, 0.7517, 0.0853], ["As", 0.1179, 0.3832, 0.0402], ["As", 0.3845, 0.1234, 0.0429], ["As", 0.1242, 0.882, 0.0373], ["As", 0.3903, 0.6217, 0.04], ["As", 0.6214, 0.3823, 0.0488], ["As", 0.8842, 0.1159, 0.0391], ["As", 0.6098, 0.8696, 0.0388], ["As", 0.9026, 0.6403, 0.0456], ["Ga", 0.0373, 0.2211, 0.0066], ["In", 0.2312, 0.0409, 0.9946], ["Ga", 0.0048, 0.7568, 0.9943], ["In", 0.2861, 0.4667, 0.998], ["Ga", 0.4954, 0.268, 0.0102], ["In", 0.7755, 0.9551, 0.9985], ["Ga", 0.5145, 0.7306, 0.9947], ["In", 0.7606, 0.5113, 0.013], ["Mg", 0.2965, 0.5392, 0.7158], ["Mg", 0.6077, 0.8337, 0.4911], ["Mg", 0.2024, 0.2175, 0.9171], ["Mg", 0.3784, 0.6258, 0.496], ["N", 0.6527, 0.9756, 0.6011], ["Mg", 0.8565, 0.8314, 0.4863], ["N", 0.3577, 0.8621, 0.5726], ["Mg", 0.7746, 0.3681, 0.9286], ["Mg", 0.4591, 0.931, 0.8263], ["Mg", 0.9936, 0.9418, 0.8535], ["N", 0.4479, 0.9161, 0.6652], ["Ta", 0.7077, 0.2782, 0.7924], ["Mg", 0.4182, 0.4633, 0.5596], ["O", 0.9018, 0.8588, 0.976], ["Mg", 0.8432, 0.3326, 0.507], ["O", 0.3391, 0.3754, 0.8242], ["Mg", 0.0883, 0.8969, 0.7016], ["N", 0.7504, 0.2056, 0.4858], ["O", 0.8925, 0.9554, 0.4524], ["Mg", 0.6598, 0.0426, 0.5474], ["Mg", 0.4608, 0.1173, 0.7608], ["N", 0.8868, 0.5057, 0.7246], ["Mg", 0.6371, 0.4161, 0.563], ["O", 0.8474, 0.451, 0.8859], ["Mg", 0.0729, 0.4117, 0.4934], ["O", 0.3997, 0.6681, 0.6335], ["O", 0.9925, 0.7788, 0.7299], ["N", 0.3821, 0.6932, 0.7162], ["O", 0.5939, 0.0365, 0.7339], ["Mg", 0.397, 0.0537, 0.9028], ["O", 0.7791, 0.6816, 0.5732], ["N", 0.664, 0.6311, 0.8566], ["Mg", 0.4747, 0.2342, 0.5768], ["O", 0.1429, 0.5424, 0.6931], ["O", 0.2583, 0.3119, 0.6674], ["Mg", 0.0562, 0.0769, 0.6282], ["O", 0.9279, 0.6601, 0.8129], ["Mg", 0.5095, 0.6017, 0.6737], ["N", 0.1013, 0.0366, 0.7395], ["O", 0.202, 0.2024, 0.8086], ["O", 0.7473, 0.2939, 0.6745], ["N", 0.5732, 0.8243, 0.8009], ["N", 0.4046, 0.3527, 0.9746], ["O", 0.5052, 0.3536, 0.5293], ["O", 0.991, 0.8055, 0.5175], ["O", 0.553, 0.1509, 0.9016], ["Mg", 0.5849, 0.3813, 0.6557], ["Mg", 0.1909, 0.9725, 0.7841], ["O", 0.0857, 0.8705, 0.8149], ["O", 0.3203, 0.8757, 0.8007], ["O", 0.7282, 0.063, 0.6738], ["N", 0.1902, 0.804, 0.6616], ["Mg", 0.9729, 0.1492, 0.9237], ["O", 0.8377, 0.1906, 0.7394], ["Mg", 0.2674, 0.2416, 0.616], ["O", 0.3602, 0.255, 0.9005], ["Mg", 0.5899, 0.2464, 0.4968], ["O", 0.8391, 0.9326, 0.7697], ["N", 0.8916, 0.1503, 0.6101], ["O", 0.3228, 0.4077, 0.7514], ["Mg", 0.804, 0.2932, 0.6192], ["Ta", 0.5995, 0.6678, 0.8078], ["O", 0.2597, 0.7424, 0.4837], ["Ta", 0.6536, 0.1826, 0.7087], ["O", 0.1085, 0.0958, 0.4438], ["Mg", 0.318, 0.4516, 0.6376], ["O", 0.0064, 0.9886, 0.9069], ["Mg", 0.8694, 0.8771, 0.919], ["O", 0.1166, 0.9495, 0.5942], ["O", 0.4472, 0.1055, 0.8199], ["N", 0.2077, 0.2977, 0.4843], ["Ta", 0.4165, 0.0844, 0.4943], ["N", 0.7423, 0.6973, 0.483], ["Mg", 0.848, 0.544, 0.7798], ["Mg", 0.8648, 0.8741, 0.7095], ["N", 0.6719, 0.5539, 0.667], ["Mg", 0.7305, 0.6445, 0.7135], ["Mg", 0.3848, 0.7765, 0.9027], ["Ta", 0.1689, 0.644, 0.9175], ["O", 0.7087, 0.8155, 0.7095], ["Mg", 0.744, 0.8455, 0.5727], ["Mg", 0.685, 0.6202, 0.9198], ["O", 0.2725, 0.0444, 0.5159], ["Mg", 0.8085, 0.4499, 0.6776], ["O", 0.09, 0.4303, 0.8158], ["Mg", 0.5741, 0.1768, 0.8472], ["Ta", 0.3506, 0.7824, 0.6708], ["O", 0.2842, 0.5631, 0.9478], ["O", 0.8354, 0.379, 0.7941], ["O", 0.426, 0.4995, 0.463], ["O", 0.3101, 0.5777, 0.5457], ["O", 0.9786, 0.3392, 0.538], ["O", 0.0991, 0.7048, 0.5912], ["Mg", 0.3611, 0.7258, 0.7738], ["Mg", 0.0022, 0.2003, 0.5659], ["O", 0.4339, 0.4567, 0.6789], ["Mg", 0.0787, 0.5954, 0.8237], ["Mg", 0.6871, 0.1239, 0.9353], ["Mg", 0.6132, 0.9297, 0.6826], ["Mg", 0.8942, 0.1326, 0.6816], ["O", 0.7873, 0.5146, 0.9561], ["N", 0.4747, 0.9461, 0.4698], ["Mg", 0.3876, 0.3089, 0.7036], ["Mg", 0.257, 0.0332, 0.5751], ["N", 0.2071, 0.7903, 0.8967], ["Mg", 0.8065, 0.0042, 0.8215], ["Mg", 0.9486, 0.7174, 0.5641], ["Mg", 0.6703, 0.8973, 0.7586], ["Mg", 0.3305, 0.2113, 0.8442], ["O", 0.7071, 0.1318, 0.8172], ["O", 0.9621, 0.0802, 0.8228], ["Mg", 0.8195, 0.718, 0.8548], ["Mg", 0.9283, 0.344, 0.7451], ["O", 0.6352, 0.2872, 0.6009], ["Mg", 0.9186, 0.5831, 0.9235], ["O", 0.4515, 0.215, 0.4649], ["Mg", 0.8528, 0.0682, 0.4909], ["O", 0.8234, 0.7137, 0.9116], ["Mg", 0.6363, 0.133, 0.6293], ["O", 0.5003, 0.7308, 0.517], ["Mg", 0.4454, 0.5531, 0.9241], ["O", 0.7174, 0.9609, 0.9395], ["Mg", 0.4699, 0.951, 0.6051], ["Mg", 0.0071, 0.9415, 0.5518], ["O", 0.3668, 0.6229, 0.8818], ["Mg", 0.1726, 0.9568, 0.9115], ["O", 0.3071, 0.9886, 0.9451], ["Mg", 0.4018, 0.0841, 0.6708], ["Mg", 0.0037, 0.8304, 0.6317], ["O", 0.9905, 0.0848, 0.5237], ["N", 0.5319, 0.2089, 0.6745], ["O", 0.8395, 0.8842, 0.8582], ["Mg", 0.6044, 0.8618, 0.915], ["Mg", 0.0988, 0.6907, 0.5002], ["O", 0.5896, 0.2165, 0.97], ["O", 0.1608, 0.482, 0.6184], ["Mg", 0.9972, 0.4009, 0.8664], ["Mg", 0.2143, 0.8196, 0.5999], ["Mg", 0.3398, 0.5443, 0.8351], ["N", 0.101, 0.2997, 0.7459], ["Mg", 0.8271, 0.9917, 0.6254], ["O", 0.2305, 0.6467, 0.8087], ["Mg", 0.3579, 0.8481, 0.5144], ["Mg", 0.9139, 0.4661, 0.5666], ["Mg", 0.2173, 0.7927, 0.8361], ["O", 0.4633, 0.5807, 0.7974], ["O", 0.0599, 0.2606, 0.8888], ["N", 0.3267, 0.1479, 0.7224], ["Mg", 0.6837, 0.4579, 0.8617], ["N", 0.0542, 0.2027, 0.6725], ["O", 0.0106, 0.57, 0.5341], ["N", 0.9019, 0.4173, 0.4574], ["O", 0.9445, 0.6749, 0.652], ["N", 0.0553, 0.6622, 0.9553], ["Ta", 0.4953, 0.2981, 0.9304], ["O", 0.8237, 0.2127, 0.9338], ["O", 0.2294, 0.0863, 0.8771], ["O", 0.3833, 0.1102, 0.6105], ["Ta", 0.1996, 0.3498, 0.7863], ["Mg", 0.1104, 0.388, 0.6673], ["N", 0.5357, 0.7123, 0.9426], ["Mg", 0.4741, 0.3999, 0.7882], ["O", 0.4716, 0.9094, 0.8844], ["O", 0.7363, 0.9247, 0.5179], ["Mg", 0.9455, 0.0752, 0.7651], ["Mg", 0.9971, 0.6251, 0.7069], ["Mg", 0.7947, 0.6143, 0.6266], ["N", 0.5885, 0.2755, 0.7523], ["O", 0.0739, 0.5586, 0.8824], ["Mg", 0.6608, 0.628, 0.5346], ["N", 0.0914, 0.5828, 0.4537], ["O", 0.1523, 0.1683, 0.5872], ["O", 0.8972, 0.8739, 0.589], ["Mg", 0.4337, 0.6956, 0.5747], ["N", 0.9525, 0.9609, 0.668], ["Mg", 0.1348, 0.1356, 0.4985], ["Mg", 0.0909, 0.1547, 0.8468], ["O", 0.5502, 0.5576, 0.5702], ["O", 0.7681, 0.4676, 0.5319], ["Mg", 0.8571, 0.5609, 0.4916], ["Mg", 0.1133, 0.6293, 0.6436], ["Mg", 0.373, 0.3544, 0.4844], ["Ta", 0.1593, 0.1731, 0.715], ["N", 0.5813, 0.4267, 0.9142], ["O", 0.3775, 0.3548, 0.5974], ["N", 0.6079, 0.3438, 0.8277], ["Mg", 0.9599, 0.8054, 0.7833], ["N", 0.1153, 0.1613, 0.9662], ["O", 0.7056, 0.6261, 0.7697], ["Mg", 0.1594, 0.5615, 0.5697], ["O", 0.8536, 0.4502, 0.6183], ["N", 0.5153, 0.1157, 0.5341]]}, "definitions": "The barrier for holes is the channel's valence edge less the insulator's, and that for electrons is the insulator's conduction edge less the channel's. By our own rule, the glass's valence edge passes over one filled level for every 20 anions, which in oxides usually puts it 0.2 to 0.7 eV under the highest, and with nitrogen can put it further. Its conduction edge passes over up to as many empty levels that are spread over fewer than ten atoms.", "run_times": ["r²SCAN and HSE06 on the channel's crystal in our DFT code (8 atoms): 279 s on 16 vCPUs (AMD EPYC).", "melt, quench and vibrations of the glass with PET-MAD, 6 runs (140 atoms): 1,659 to 4,506 s each on 4 vCPUs (AMD EPYC, Intel Xeon).", "r²SCAN relaxation of the glass in our DFT code, 6 runs (140 atoms): 149 to 463 s each on 16 vCPUs (AMD EPYC, Intel Xeon).", "levels of the glass in our DFT code, once with HSE06 and twice with dielectric-dependent PBE0, 6 runs (140 atoms): 396 to 1,969 s each on 16 vCPUs (AMD EPYC, Intel Xeon).", "melt and quench of the insulator on the channel with PET-MAD, 10 runs (280 atoms): 936 to 1,945 s each on 16 vCPUs (AMD EPYC, Intel Xeon).", "r²SCAN relaxation of the stack in our DFT code, 10 runs (280 atoms): 390 to 1,287 s each on 16 vCPUs (AMD EPYC, Intel Xeon)."]}